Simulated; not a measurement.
{"formula": "Li3PaSn2Se6", "space_group": "C2/m", "property": "Mössbauer parameters", "of": {"nucleus": "119Sn"}, "method": {"name": "r²SCAN", "program": "dft", "known_error": "In our tests its isomer shifts missed 27 measured ones by 0.12 mm/s on average, and its splittings were typically a quarter off, and too large for tin(II)."}, "notes": ["The parameters are for atoms at rest. Velocities are for the γ ray of 23.87 keV. The splitting has the sign of eQVzz, for the excited level's tabulated quadrupole moment Q of −132 mb (Stone, IAEA, INDC(NDS)-0833, 2021).", "The isomer shift is against CaSnO₃ or SnO₂, from the density at the nucleus by a straight line that is fitted to the measured shifts of 27 sites. How well it ranks similar crystals hasn't been tested.", "Spin–orbit coupling is left out, which can move the gradients at and beside Pa and Sn. In our tests it moved some heavy elements' by next to nothing, and Bi's in Bi₂Se₃ by over half.", "The remaining notes are on the crystal's structure and ground state.", "Few compounds of Pa have been made, so a missing competing phase is likelier than usual.", "With spin–orbit coupling a gap in r²SCAN is usually too narrow, so it needn't be nearer the real one than the gap without."], "structure": {"cell": {"a": 7.262, "b": 12.641, "c": 6.809, "beta": 110.72}, "sites": [["Li", "2a", 0, 0, 0], ["Li", "4g", 0, 0.3394, 0], ["Pa", "2d", 0, 0.5, 0.5], ["Sn", "4h", 0, 0.1678, 0.5], ["Se", "4i", 0.2671, 0, 0.7474], ["Se", "8j", 0.2406, 0.3439, 0.7553]], "relaxed_in": "r²SCAN", "starting_structure": "a calculated one from the Alexandria database"}, "values": {"sites": {"Sn": {"isomer_shift_mm_per_s": 3.91, "quadrupole_splitting_mm_per_s": -0.04, "Vzz_1e21_V_per_m2": 0.47, "asymmetry": 0.43, "Vzz_axis": "towards a neighbouring Se"}}}, "ground_state": {"method": "r²SCAN", "program": "dft", "energy_above_hull_meV_per_atom": 24, "magnetic_order": "none"}, "notes_on_the_results": {"notes": ["By Löwdin's projections, Sn's valence shell holds 1.91 s and 1.65 p electrons, of which the p orbital along the axis of Vzz holds 0.55 electrons, and the two across it 0.55 each on average. These counts move charge from anions to cations, so they compare only between sites with like neighbours, and to about 0.03 electron. In our tests an imbalance of under 0.2 electron followed the gradient poorly. In a few test crystals an s electron was worth about +3.6 mm/s of shift, and a p electron −0.4.", "The remaining notes are on the crystal's structure and ground state.", "At its size, the gap in r²SCAN is typically 20 to 40% too narrow, by our tests, and can be under half the real one."]}, "run_times": {"this_property": ["r²SCAN single point with electric field gradients (12 atoms, 135 k-points): 68 s on 4 vCPUs (Intel Xeon).", "r²SCAN single point (12 atoms, 135 k-points): 78 s on 4 vCPUs (Intel Xeon).", "Together these used 9.7 vCPU-minutes."]}}